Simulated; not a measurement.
{"formula": "Sc2FeSi2", "space_group": "C2/m", "property": "surface energy and work function", "of": {"face": "(2 0 -1)", "termination": "Sc, with ScSi at 0.25 Å beneath it as cut"}, "method": {"name": "r²SCAN on a slab", "program": "dft", "known_error": "In our r²SCAN tests on four faces of Fe and Ni, work functions were 0.25 to 1.0 eV too low, and Fe's mean surface energy matched measurement; other magnets' are untested."}, "notes": ["Those differ slightly, which adds to the error of any difference between the runs, and can by itself fail a check.", "The slab was started in the crystal's magnetic order, and no other was tried at the face.", "The surface stress is rough: in our test on one face of a metal, it went from 0.8 to 1.9 N/m with the mesh and the thickness.", "The moments are sizes, for each element's outermost atoms, however deep those lie. Each is within a sphere whose radius is about 0.4 of its atom's shortest bond, so a change in that bond at the face changes the value by that alone.", "The cut breaks 21.0 Sc–Sc (3.28 to 3.48 Å), 18.0 Sc–Si (2.90 to 2.94 Å), 6.0 Sc–Fe (2.93 Å) and 3.0 Si–Si (2.52 Å) bonds per nm², for the two new faces together.", "The slab is bare and stoichiometric. A learned potential (PET-OMat) chose its cut and starting positions, from which r²SCAN relaxed it. A reconstruction may have been missed, and no other thickness was tried.", "The remaining notes are on the crystal's structure and ground state.", "r²SCAN can give a metal moments that are too large, or that the real one lacks, and can choose the wrong order."], "caution": "The crystal's structure or ground state is in some doubt; see the notes after the results.", "values": {"surface_energy_J_per_m2": 1.28, "work_function_eV": 3.12, "tensile_surface_stress_averaged_over_directions_N_per_m": 0.5, "outer_atoms_move_out_from_slab_middle_A": {"Sc": -0.16}, "moment_within_spheres_of_topmost_atoms_μB": {"Fe": 1.94}, "their_moment_within_spheres_in_the_crystal_μB": {"Fe": 1.9}}, "structure": {"cell": {"a": 9.896, "b": 3.986, "c": 9.471, "beta": 118.22}, "sites": [["Sc", "4i", 0.0028, 0, 0.3282], ["Sc", "4i", 0.1859, 0, 0.1066], ["Fe", "4i", 0.2741, 0, 0.633], ["Si", "4i", 0.3556, 0, 0.4347], ["Si", "4i", 0.4893, 0, 0.1219]], "relaxed_in": "r²SCAN", "starting_structure": "a calculated one from the Materials Project", "slab": {"atoms": 60, "thickness_A": 14.8, "surface_cell": {"a": 7.97, "b": 8.6, "gamma": 103.6}}}, "ground_state": {"method": "r²SCAN", "program": "dft", "energy_above_hull_meV_per_atom": 0, "magnetic_order": "antiferromagnetic"}, "notes_on_the_results": {"notes": ["The remaining notes are on the crystal's structure and ground state.", "In its magnetic order, a distortion shifts atoms by up to 0.03 Å, which is averaged out in the structure that is given."]}, "run_times": {"this_property": ["The learned potential PET-OMat, first guess at the structure, which DFT may not use (20 atoms): 17 s on 4 vCPUs (AMD EPYC).", "The learned potential PET-OMat, screening and relaxations of candidate slabs, 5 runs: from 7 s (at most 96 atoms) to 3.8 min (at most 96 atoms, 11 faces) on 16 vCPUs, summing to 6.7 min.", "r²SCAN relaxation in a fixed cell, 3 runs (spin-polarised, cell with vacuum): from 1.8 min (40 atoms, 35 k-points, 5 steps) to 7.2 min (120 atoms, 12 k-points, 6 steps) on 16 vCPUs (AMD EPYC), summing to 11 min.", "r²SCAN single point, 4 runs (spin-polarised): from 70 s (40 atoms, 77 k-points, cell with vacuum) to 4.6 min (60 atoms, 49 k-points, cell with vacuum) on 16 vCPUs (AMD EPYC), summing to 9.6 min.", "r²SCAN single point (120 atoms, 24 k-points, spin-polarised, cell with vacuum): 13 min on 32 vCPUs (Intel Xeon).", "r²SCAN single point (20 atoms, 792 k-points, spin-polarised): 11 min on 16 vCPUs (AMD EPYC).", "Together these used 17 vCPU-hours.", "These runs were for 3 cuts of its faces together."]}}